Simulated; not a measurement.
{"material": "amorphous SiO₂/largely crystalline HfO₂ with an oxide layer of 50% Be and 50% In", "family": "dipole layers between amorphous silica and largely crystalline hafnia", "design": {"dopant": "Be", "codopant": "In", "share": 50}, "added_cations_1e14_per_cm2": {"Be": 3.63, "In": 3.63}, "method": "Learned potentials made this structure. NEP89 quenched the two films, and PET-MAD relaxed them, and then, with every mass set to 25 u, melted the middle of the stack at 5000 K, held it at 3200 K for 4.5 ps, cooled it to 1400 K in 9 ps and then to 100 K, and relaxed it. r²SCAN at 500 eV (PAW, Γ point, dipole correction) then relaxed it for up to 12 steps, towards 0.12 eV/Å. Atoms tagged 0 stayed where the potentials put them, and those tagged 2 moved as one body. The undoped stacks' and crystalline oxides' values were calculated beforehand in the DFT code, with the same PAW files. A threshold shift is the vacuum step of a blank, which is the same stack with a layer of HfO₂, less this stack's.", "check_against_measurements": "This method missed its check: for six elements, differences between mean shifts were 0.32 V off, where 0.25 was allowed and predicting no change gives 0.44. That supports a large change's direction, and not its size. The other quantities are unchecked. No measured shift was compared for Be. No measured shift was compared for In.", "limits": "There is no silicon channel, gate metal or fixed charge, and the layer was put at the interface by hand. The potentials have no explicit long-range electrostatics. PET-MAD's energies favour large dipoles more than r²SCAN's do, so it probably exaggerates differences between layers. The slab's free faces can set its gap. The melt's height is fixed by an assumed volume for each oxide, which the added thickness mostly repeats.", "note": "This is one small glass. Its step scatters from glass to glass by 0.6 to 1.2 V, depending on the layer, so only the mean of many is a prediction. A state's shares are as the DFT code divides it among the atoms, and another division would give other shares.", "zero_of_the_shifts": "The blank only adds HfO₂ to HfO₂, which should shift nothing, yet its vacuum step lies 0.26 ± 0.05 V from that of the stack with no layer, for an unknown cause. So the zero of these shifts is unsure by about that much, and those from the blank were mostly more negative than the measured ones. This layer's mean shift is negative from the blank and positive from the stack with no layer, so the calculation doesn't show which way it moves a threshold.", "threshold_shift_of_all_cells_V": {"mean": -0.078, "standard_error": 0.077, "cells": 125, "mean_from_the_stack_with_no_layer": 0.182}, "r2SCAN": {"vacuum_step_hafnia_less_silica_eV": -2.712, "slab_gap_eV": 3.02, "highest_filled_state_shares": {"O": 0.94, "Si": 0.03, "Hf": 0.0, "Be": 0.02, "In": 0.01}, "lowest_empty_state_shares": {"O": 0.55, "Si": 0.04, "Hf": 0.13, "Be": 0.0, "In": 0.28}, "threshold_shift_V": 1.373, "largest_force_left_eV_per_angstrom": 0.063, "dopants": {"Be": {"effective_coordination_number": 3.03, "oxygen_bond_angstrom": 1.547, "share_of_its_oxygens_on_Si": 0.6, "share_of_its_oxygens_on_Hf": 0.4}, "In": {"effective_coordination_number": 5.32, "oxygen_bond_angstrom": 2.176, "share_of_its_oxygens_on_Si": 0.67, "share_of_its_oxygens_on_Hf": 0.33}}, "Si_O_Si_bridges": 36, "oxygens_on_one_Si": 24, "O_O_bonds": 0}, "structure_from_the_learned_potentials": {"cell_angstrom": [10.5, 10.5, 29.0], "elements": "O Si O O O O Si O O O Si O O O Si O O Si O Si O Si O O O Si O Si Si O Si Si O O O O Si O O O O O Si O O O O O Si Si Si Si O O O O O O O O Si O O Si Si Si O O Si O Si O Hf O O O Hf Hf Hf O O O Hf Hf O O O Hf Hf O O Hf O O O O Hf O O Hf Hf Hf O O O O O O Hf O Hf O O O O O Hf O Hf Hf O Hf O Hf O O O O O O Hf O Hf O O O O O Hf Hf O O O O Be In O O O O O Be O In O Be O O Be O In In", "tags": "101011110110010110111010100010111101110000100001001010100100000101101100222222211122122112121111122112221122211121212121212121212211221212111211111111111111111111", "positions_angstrom": [[5.875, 3.335, 13.773], [9.276, 6.598, 9.141], [10.156, 1.479, 12.906], [2.996, 5.014, 5.424], [6.268, 2.093, 11.29], [10.132, 0.345, 15.589], [2.24, 6.942, 12.653], [9.053, 9.63, 13.264], [1.563, 6.036, 7.155], [8.789, 6.17, 10.668], [8.792, 0.637, 12.704], [9.256, 2.443, 7.708], [2.486, 1.594, 9.148], [8.382, 0.485, 11.163], [8.118, 1.306, 7.597], [7.68, 1.623, 13.374], [4.059, 4.525, 12.449], [5.619, 5.34, 8.695], [3.965, 0.093, 11.705], [4.548, 9.578, 10.604], [2.794, 6.39, 11.236], [3.418, 9.474, 7.678], [6.932, 1.254, 19.116], [8.483, 7.932, 8.622], [1.91, 0.719, 13.584], [4.455, 5.193, 6.127], [5.246, 6.572, 5.764], [1.819, 4.564, 6.491], [8.219, 0.743, 19.878], [4.248, 5.209, 7.785], [1.188, 2.029, 12.939], [1.844, 2.907, 9.907], [3.292, 6.933, 13.911], [1.849, 8.543, 12.584], [0.328, 7.123, 9.087], [5.483, 8.692, 13.513], [10.043, 1.944, 15.836], [2.963, 4.053, 10.049], [0.644, 3.569, 8.996], [4.739, 2.2, 7.841], [10.146, 8.079, 6.713], [4.772, 8.794, 7.102], [5.721, 8.844, 15.107], [6.522, 4.073, 8.176], [7.016, 1.912, 6.563], [3.622, 9.763, 9.281], [6.17, 6.789, 8.223], [6.067, 10.069, 10.279], [5.922, 2.996, 7.085], [5.887, 7.631, 6.849], [6.957, 0.857, 10.472], [8.675, 8.676, 7.197], [3.936, 2.049, 15.368], [8.685, 10.321, 7.246], [1.449, 2.472, 11.418], [0.257, 4.085, 6.388], [2.465, 3.141, 7.012], [1.016, 5.999, 13.122], [2.119, 8.528, 7.531], [7.323, 1.287, 9.012], [10.026, 3.853, 7.842], [3.101, 0.407, 6.945], [5.366, 3.873, 5.825], [8.095, 5.736, 12.086], [0.922, 7.451, 7.594], [6.865, 2.827, 12.6], [7.637, 4.171, 12.051], [9.201, 5.213, 8.242], [3.749, 5.089, 11.005], [5.192, 5.342, 10.242], [3.167, 1.871, 7.693], [7.318, 8.254, 6.359], [9.598, 2.353, 22.046], [8.243, 9.357, 23.507], [2.992, 5.853, 23.517], [8.242, 5.853, 23.508], [9.61, 5.852, 22.04], [6.941, 4.101, 23.146], [9.61, 9.354, 22.038], [3.658, 3.62, 17.756], [7.246, 8.803, 15.554], [8.764, 9.704, 19.734], [1.696, 7.603, 23.147], [6.948, 7.604, 23.138], [6.624, 7.316, 18.481], [8.184, 0.617, 21.557], [5.793, 2.355, 23.575], [0.382, 2.155, 18.466], [8.298, 7.701, 19.351], [2.934, 4.096, 21.566], [2.221, 9.072, 15.471], [1.688, 0.605, 23.154], [9.649, 5.205, 16.554], [9.401, 1.879, 19.86], [9.608, 7.893, 17.901], [0.908, 4.094, 18.375], [3.104, 7.331, 19.331], [0.54, 2.353, 23.576], [5.463, 4.101, 21.762], [2.75, 3.558, 15.934], [2.7, 4.176, 19.5], [4.358, 5.854, 22.044], [0.214, 4.101, 21.764], [5.802, 5.858, 23.566], [1.301, 0.255, 18.313], [1.848, 2.285, 19.815], [2.947, 7.606, 21.562], [5.462, 0.607, 21.762], [4.346, 2.355, 22.053], [9.377, 3.169, 14.948], [3.081, 0.647, 19.351], [9.407, 6.06, 19.711], [5.804, 9.352, 23.568], [4.382, 4.543, 15.251], [5.473, 7.605, 21.75], [4.303, 0.914, 17.737], [6.941, 0.606, 23.145], [6.614, 4.351, 18.061], [4.358, 9.355, 22.046], [0.135, 4.983, 14.536], [2.984, 2.356, 23.535], [0.209, 6.077, 18.11], [8.185, 4.094, 21.558], [5.782, 6.109, 17.208], [0.551, 5.857, 23.571], [1.67, 7.637, 17.717], [2.992, 9.356, 23.518], [4.346, 2.354, 19.922], [0.214, 0.608, 21.763], [2.933, 0.617, 21.567], [2.903, 7.191, 15.842], [3.753, 9.281, 19.795], [1.69, 4.1, 23.153], [8.235, 2.355, 23.526], [4.818, 10.174, 15.329], [0.225, 7.604, 21.753], [4.176, 5.73, 19.97], [8.198, 7.606, 21.553], [5.592, 2.526, 18.255], [7.942, 3.976, 16.414], [1.711, 5.424, 15.839], [0.55, 9.351, 23.569], [10.317, 7.932, 15.156], [1.655, 5.995, 19.661], [5.772, 7.811, 12.26], [0.569, 9.524, 13.936], [7.035, 6.901, 12.534], [4.966, 7.625, 15.904], [9.009, 5.808, 13.482], [1.362, 3.319, 13.987], [1.047, 2.348, 16.424], [5.294, 2.898, 15.187], [7.064, 5.599, 15.759], [0.462, 9.24, 16.889], [4.826, 8.082, 11.131], [4.742, 4.444, 13.729], [3.808, 6.431, 17.608], [6.348, 2.57, 16.304], [4.294, 0.793, 16.186], [9.16, 2.232, 17.221], [8.417, 7.735, 14.301], [3.531, 9.811, 13.472]]}, "structure_after_r2SCAN": {"cell_angstrom": [10.5, 10.5, 29.0], "elements": "O Si O O O O Si O O O Si O O O Si O O Si O Si O Si O O O Si O Si Si O Si Si O O O O Si O O O O O Si O O O O O Si Si Si Si O O O O O O O O Si O O Si Si Si O O Si O Si O Hf O O O Hf Hf Hf O O O Hf Hf O O O Hf Hf O O Hf O O O O Hf O O Hf Hf Hf O O O O O O Hf O Hf O O O O O Hf O Hf Hf O Hf O Hf O O O O O O Hf O Hf O O O O O Hf Hf O O O O Be In O O O O O Be O In O Be O O Be O In In", "tags": "101011110110010110111010100010111101110000100001001010100100000101101100222222211122122112121111122112221122211121212121212121212211221212111211111111111111111111", "positions_angstrom": [[5.812, 3.254, 13.749], [9.276, 6.598, 9.141], [10.135, 1.468, 12.882], [2.996, 5.014, 5.424], [6.233, 2.052, 11.268], [10.077, 0.293, 15.532], [2.196, 6.912, 12.616], [9.04, 9.61, 13.212], [1.563, 6.036, 7.155], [8.786, 6.144, 10.661], [8.778, 0.623, 12.667], [9.256, 2.443, 7.708], [2.486, 1.594, 9.148], [8.38, 0.485, 11.129], [8.118, 1.306, 7.597], [7.658, 1.591, 13.347], [4.052, 4.562, 12.442], [5.619, 5.34, 8.695], [3.994, 0.094, 11.709], [4.543, 9.567, 10.596], [2.749, 6.365, 11.199], [3.418, 9.474, 7.678], [6.824, 1.132, 19.072], [8.483, 7.932, 8.622], [1.891, 0.692, 13.541], [4.455, 5.193, 6.127], [5.246, 6.572, 5.764], [1.819, 4.564, 6.491], [8.12, 0.642, 19.827], [4.248, 5.209, 7.785], [1.173, 2.005, 12.907], [1.844, 2.906, 9.893], [3.225, 6.891, 13.892], [1.826, 8.518, 12.549], [0.328, 7.123, 9.087], [5.443, 8.606, 13.515], [9.964, 1.886, 15.799], [2.979, 4.031, 10.041], [0.644, 3.569, 8.996], [4.739, 2.2, 7.841], [10.146, 8.079, 6.713], [4.772, 8.794, 7.102], [5.678, 8.764, 15.108], [6.522, 4.073, 8.176], [7.016, 1.912, 6.563], [3.622, 9.763, 9.281], [6.17, 6.789, 8.223], [6.08, 10.016, 10.281], [5.922, 2.996, 7.085], [5.887, 7.631, 6.849], [6.942, 0.827, 10.452], [8.675, 8.676, 7.197], [3.84, 1.969, 15.319], [8.685, 10.321, 7.246], [1.424, 2.48, 11.402], [0.257, 4.085, 6.388], [2.465, 3.141, 7.012], [0.969, 5.968, 13.093], [2.119, 8.528, 7.531], [7.323, 1.287, 9.012], [10.026, 3.853, 7.842], [3.101, 0.407, 6.945], [5.366, 3.873, 5.825], [8.056, 5.705, 12.057], [0.922, 7.451, 7.594], [6.825, 2.785, 12.576], [7.588, 4.141, 12.051], [9.201, 5.213, 8.242], [3.742, 5.089, 10.984], [5.191, 5.352, 10.242], [3.167, 1.871, 7.693], [7.318, 8.254, 6.359], [9.474, 2.268, 21.995], [8.119, 9.272, 23.456], [2.869, 5.767, 23.466], [8.119, 5.767, 23.457], [9.487, 5.766, 21.989], [6.818, 4.015, 23.095], [9.487, 9.269, 21.987], [3.567, 3.544, 17.716], [7.209, 8.72, 15.539], [8.679, 9.606, 19.709], [1.572, 7.517, 23.096], [6.824, 7.518, 23.087], [6.536, 7.177, 18.422], [8.061, 0.532, 21.505], [5.669, 2.27, 23.524], [0.277, 2.083, 18.433], [8.196, 7.605, 19.29], [2.811, 4.01, 21.514], [2.174, 9.037, 15.448], [1.564, 0.52, 23.103], [9.534, 5.137, 16.536], [9.287, 1.792, 19.818], [9.512, 7.82, 17.857], [0.79, 4.02, 18.361], [3.002, 7.257, 19.275], [0.417, 2.268, 23.525], [5.34, 4.015, 21.711], [2.669, 3.493, 15.876], [2.594, 4.101, 19.448], [4.235, 5.768, 21.993], [0.091, 4.015, 21.712], [5.679, 5.773, 23.515], [1.191, 0.178, 18.281], [1.756, 2.204, 19.766], [2.823, 7.52, 21.511], [5.339, 0.522, 21.711], [4.222, 2.269, 22.002], [9.313, 3.117, 14.915], [2.971, 0.565, 19.297], [9.304, 5.981, 19.658], [5.68, 9.266, 23.517], [4.308, 4.468, 15.228], [5.35, 7.519, 21.699], [4.186, 0.836, 17.689], [6.818, 0.52, 23.094], [6.531, 4.236, 18.039], [4.234, 9.269, 21.995], [0.075, 4.96, 14.499], [2.86, 2.271, 23.484], [0.12, 6.01, 18.059], [8.062, 4.009, 21.507], [5.657, 5.973, 17.171], [0.428, 5.771, 23.52], [1.581, 7.601, 17.687], [2.868, 9.271, 23.467], [4.25, 2.266, 19.88], [0.091, 0.522, 21.712], [2.81, 0.531, 21.516], [2.83, 7.154, 15.807], [3.648, 9.206, 19.762], [1.566, 4.015, 23.102], [8.111, 2.27, 23.474], [4.793, 10.109, 15.316], [0.101, 7.518, 21.702], [4.069, 5.646, 19.919], [8.074, 7.52, 21.502], [5.498, 2.428, 18.218], [7.848, 3.889, 16.372], [1.618, 5.381, 15.833], [0.427, 9.265, 23.518], [10.268, 7.9, 15.109], [1.556, 5.927, 19.611], [5.725, 7.762, 12.24], [0.553, 9.504, 13.898], [7.006, 6.884, 12.481], [4.9, 7.56, 15.905], [8.959, 5.784, 13.461], [1.328, 3.29, 13.974], [0.959, 2.296, 16.405], [5.205, 2.802, 15.148], [6.926, 5.468, 15.718], [0.366, 9.177, 16.844], [4.761, 8.068, 11.139], [4.716, 4.399, 13.718], [3.691, 6.337, 17.566], [6.237, 2.466, 16.274], [4.21, 0.718, 16.142], [9.063, 2.131, 17.179], [8.38, 7.751, 14.207], [3.518, 9.763, 13.439]]}, "run_times": ["melt and quench of 2 cells with the learned potential PET-MAD, 64 runs (162 atoms): 2,107 to 5,176 s each on 4 vCPUs (AMD EPYC, Intel Xeon).", "r²SCAN relaxation, 128 runs (162 atoms): 114 to 849 s each on 16 vCPUs (AMD EPYC, Intel Xeon).", "HSE06 single point, 4 runs (162 atoms): 663 to 802 s each on 16 vCPUs (Intel Xeon)."]}